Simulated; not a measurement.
{"formula": "Mo2AlB2", "space_group": "Cmmm", "property": "orbital make-up of the electronic states", "method": {"name": "r²SCAN, with Löwdin's projections of the states", "program": "our DFT code", "known_error": "In our tests on 61 crystals, our DFT code and VASP agreed within 0.05 eV on a centre and 1 point on a share nine times in ten, but another choice of orbitals often changes a share by 10 to 60% of itself, and typically moves a centre by 0.1 eV, or by 0.3 for an early metal's d and 0.7 for a metal's p."}, "notes": ["Our DFT code projects the states on free atoms' orbitals, made orthogonal by Löwdin's method, and our own script averages over energy, so counts and shares are approximate.", "A shell's centre is the mean energy of the middle 80% of its filled states, over all its element's atoms, and its marks are the means around their 10% and 90% points. Its count includes its share of the bonds, so a formally empty shell has one too.", "Energies are from the Fermi level, and states are counted down to −17 eV. A shell may have gaps between its marks, so its centre is a mean and needn't be a level. Weight in a distant band can pull a mark far out, and the centre too.", "Densities of states are of both spins, and are converged to about 5%, except beside narrow peaks and in dips. Those at the Fermi level are averaged over about 0.1 eV, so beside a steep edge they take in its tail.", "The rest of the states lies in shells that aren't named, such as most elements' outer s, or in no orbital, as between the atoms. Most metals' empty p shells aren't projected on, so their neighbours' counts and shares take in part of that weight."], "structure": {"cell": {"a": 3.069, "b": 11.499, "c": 3.132}, "sites": [["Mo", "4i", 0, 0.1436, 0], ["Al", "2c", 0.5, 0, 0.5], ["B", "4j", 0, 0.2931, 0.5]], "relaxed_in": "r²SCAN", "starting_structure": "a calculated one from the Open Quantum Materials Database"}, "values": {"filled_shells": {"Mo 4d": {"electrons_per_atom": 5.4, "centre_eV": -3.06, "lower_mark_eV": -7.2, "upper_mark_eV": -0.5}, "Al 3p": {"electrons_per_atom": 1.9, "centre_eV": -4.06, "lower_mark_eV": -8.2, "upper_mark_eV": -1.6}, "B 2p": {"electrons_per_atom": 2.4, "centre_eV": -5.34, "lower_mark_eV": -9.4, "upper_mark_eV": -2.4}}, "states_at_the_fermi_level_per_eV_per_atom": 0.37, "mean_states_per_eV_per_atom_in_ranges_from_the_fermi_level": {"−1.5 to 0 eV": 0.56, "−0.3 to 0 eV": 0.51, "0 to 0.3 eV": 0.31, "0 to 1.5 eV": 0.25}, "shares_at_the_fermi_level_percent": {"Mo 4d": 81, "B 2p": 10, "Al 3p": 4, "the rest": 5}, "states_at_the_fermi_level_per_eV_per_atom_of_its_element": {"Mo 4d": 0.76, "Al 3p": 0.073, "B 2p": 0.091}}, "ground_state": {"method": "r²SCAN", "program": "our DFT code", "energy_above_hull_meV_per_atom": 21, "magnetic_order": "none"}, "notes_on_the_results": {"notes": ["Within 1.5 eV of the Fermi level the density of states, per eV and atom and averaged over about 0.1 eV, is highest (0.68) at −0.35 eV. It stays above half of that from −1.43 to +0.08 eV. Within 1.5 eV of the Fermi level it is lowest (0.16) at +0.70 eV.", "The remaining notes are on the crystal's structure and ground state.", "Another structure of this formula, one from Alexandria in space group P4/mbm, lies 21 meV per atom below the crystal."]}, "run_times": {"this_property": ["Our DFT code, r²SCAN single point with density of states (5 atoms, 1,584 k-points, 10,164-point k-mesh for the density of states): 12 s on 16 vCPUs (AMD EPYC)."]}}